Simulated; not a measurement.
{"formula": "Li4CaAs2", "space_group": "R-3m", "property": "elastic stiffness", "method": {"name": "r²SCAN, from the stresses under strains of about 1% with the atoms relaxed, at 0 K", "program": "dft", "known_error": "In our tests of r²SCAN on semiconductors and insulators without moments, the bulk modulus was typically 6% from the measured one (167 crystals), and the shear modulus 4%, mostly too high (57)."}, "notes": ["The constants are the independent ones, in Voigt's notation, with x along a and y in the plane of a and b.", "The first three moduli are a polycrystal's, as Hill's means of Reuss's and Voigt's bounds, and they give the sound speeds and the Debye temperature. The hydrostatic bulk modulus is a single crystal's, in the limit of zero pressure. The minimum conductivity is Cahill's estimate of what vibrations alone would carry in the same solid fully disordered, at high temperature, and isn't the crystal's.", "An elastically stable crystal can still have unstable vibrations.", "The remaining notes are on the crystal's structure and ground state.", "The gap in r²SCAN is typically 20 to 30% too narrow, by our tests."], "values": {"bulk_modulus_GPa": 42.1, "shear_modulus_GPa": 36.8, "young_modulus_GPa": 85.5, "poisson_ratio": 0.16, "elastically_stable": true, "elastic_constants_GPa": {"C11": 105, "C12": 19.2, "C13": 11.4, "C33": 86.9, "C44": 29.6, "C14": 0.3}, "density_g_per_cm3": 2.88, "hydrostatic_bulk_modulus_GPa": 41.8, "bulk_modulus_bounds_GPa": [41.8, 42.3], "shear_modulus_bounds_GPa": [36.1, 37.4], "universal_anisotropy_index": 0.19, "bulk_over_shear_modulus": 1.14, "young_moduli_along_x_y_z_GPa": [101, 101, 84.8], "linear_compressibilities_along_x_y_z_per_TPa": [7.16, 7.16, 9.63], "longitudinal_sound_speed_km_per_s": 5.62, "transverse_sound_speed_km_per_s": 3.57, "mean_sound_speed_km_per_s": 3.93, "debye_temperature_K": 447, "minimum_lattice_thermal_conductivity_W_per_m_K": 1.0}, "structure": {"cell": {"a": 4.34, "c": 23.078}, "sites": [["Li", "6c", 0, 0, 0.1367], ["Li", "6c", 0, 0, 0.4229], ["Ca", "3a", 0, 0, 0], ["As", "6c", 0, 0, 0.2506]], "relaxed_in": "r²SCAN", "starting_structure": "a calculated one, made by putting other elements into a structure from the Materials Project or the Crystallography Open Database and relaxing it with the learned potential PET-OMat"}, "ground_state": {"method": "r²SCAN", "program": "dft", "energy_above_hull_meV_per_atom": 6, "magnetic_order": "none"}, "run_times": {"this_property": ["r²SCAN relaxation in a fixed cell for the elastic constants, 4 runs (7 atoms, 196 k-points): from 4 s (4 steps) to 5 s (3 steps) on 16 vCPUs (AMD EPYC), summing to 18 s."]}}